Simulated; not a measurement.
{"formula": "TiVGeC", "space_group": "P-6m2", "property": "plasma frequency and Fermi velocity", "method": {"name": "r²SCAN", "program": "The DFT code and BoltzTraP2 26.3.1", "known_error": "In our tests on 28 metals, its plasma frequencies missed the measured ones by 13% in the median and were mostly too high, most of all in the magnets Fe and FeSn, at 1.7 and 2.6 times the measured."}, "notes": ["BoltzTraP2 interpolated the bands from 704 irreducible k-points. The sums over the Fermi surface are at 300 K, without spin–orbit coupling. The plasma frequency is Drude's, unscreened. All electrons are taken to have one mean free path λ, which isn't calculated. Correlations that make electrons heavier are left out.", "These are the figures of the magnetic order that is given, and can change much with that order."], "caution": "The crystal's structure or ground state is in some doubt; see the notes after the results.", "values": {"plasma_frequency_eV": 3.96, "rms_fermi_velocity_1e5_m_per_s": 3.85, "resistivity_times_mean_free_path_1e-16_ohm_m2": 13.5, "lowest_plasma_frequency_eV": 3.03, "highest_plasma_frequency_eV": 4.35, "resistivity_times_mean_free_path_along_best_axis_1e-16_ohm_m2": 11.2, "resistivity_times_mean_free_path_along_worst_axis_1e-16_ohm_m2": 22.8}, "structure": {"cell": {"a": 3.038, "c": 12.506}, "sites": [["Ti", "2g", 0, 0, 0.3337], ["V", "2h", "1/3", "2/3", 0.1549], ["Ge", "1a", 0, 0, 0], ["Ge", "1d", "1/3", "2/3", 0.5], ["C", "2i", "2/3", "1/3", 0.2403]], "relaxed_in": "r²SCAN", "starting_structure": "a calculated one from the Open Quantum Materials Database"}, "ground_state": {"method": "r²SCAN", "program": "dft", "energy_above_hull_meV_per_atom": 15, "magnetic_order": "antiferromagnetic"}, "notes_on_the_results": {"notes": ["The plasma frequency is 4.35 eV in the ab plane and 3.03 along c, with a root mean square of 3.96. On their own k-mesh, these sums have 0.50 states per eV and atom at the Fermi level.", "The resistivity times λ is 11.2 × 10⁻¹⁶ Ω m² in the ab plane and 22.8 along c, with a harmonic mean of 13.5.", "The remaining notes are on the crystal's structure and ground state.", "DFT often gives a metal weak moments that the real one lacks, so this one's may not be real."]}, "run_times": {"this_property": ["r²SCAN single point with band energies, 8 runs (16 atoms, 512 k-points, spin-polarised): from 32 s (bands at 273 k-points) to 2.4 min (bands at 320 k-points) on 16 vCPUs, summing to 9.3 min.", "BoltzTraP2, band interpolation and Boltzmann transport, 4 runs (16 atoms, 30 bands): from 11 s (54 irreducible k-points) to 17 s (704 irreducible k-points) on 4 vCPUs (Intel Xeon), summing to 54 s.", "Together these used 2.6 vCPU-hours."]}}